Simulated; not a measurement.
{"series": "the step the O vacancy + H₂ → 2 H on its cations, at the O vacancy of amorphous HfSiO₄ in a stack of HfSiO₄ on Si(001), by its depth at interface 1, the upper (001) face of Si under HfSiO₄", "what_changes": "its depth, and with it the local bonds and strain, which differ from site to site", "about": "These values are gathered from the members' own records, and the series may have further members that aren't given here. A pair of members is compared in the methods that have both. The methods disagree on it if two put it in opposite orders, each by more than any stated margin, and it's otherwise too close to tell if one is within that margin. Signs are counted likewise. A percentage is null where the mean size is within the margin. Agreement between methods doesn't show that they're right.", "quantities": [{"quantity": "the barrier from the start, in eV", "methods_and_checks": ["Plane-wave PAW DFT, with waves that fade out about a cutoff of 510 eV and end at 561, the one k-point (¼, ¼, ¼) and 0.01 eV of Gaussian smearing. A learned potential proposed each route, and r²SCAN and HSE06 each relaxed its ends and its elastic band, unless a member's note says otherwise. The other hybrids are single points on HSE06's path, and the other functionals on r²SCAN's. Each member has its own lowest route, so the partner atoms can differ, as well as what the series changes. A route has a start and an end. Each is this route's own local minimum, with the reactants or the products side by side, and their lowest form can lie well under it. A site alone was relaxed once from the clean stack's structure, with no search for lower forms. Against 10 measured activation energies of H₂'s reaction with dangling bonds and of the H's loss, with zero-point terms, HSE06 was 0.35 eV off on average (16% of their size). That missed our marks, but beat predicting no change between like cases. The others' mean misses were: HISS 0.36 eV (17%), r²SCAN 0.39 eV (18%). At the Si and Ge of a channel, its barriers counted from H₂ in the gas were on average 0.33 eV too low (21%), and its energies to free an H atom 0.48 eV too high (18%). Some of the measured barriers count from H₂ dissolved in the oxide, which could move that first error by 0.1 eV (6%) either way. Those are all in Si, SiGe, SiC or SiO₂, and no other material's, passivant's or step's energy was checked."], "members": [{"member": "at a depth of 0.4 Å (O110, which was bonded to one Hf and one Si)", "HSE06": 0.88, "HISS": 0.95, "r²SCAN": 0.77, "r²SCAN+rVV10": 0.75, "RPBE": 0.87}, {"member": "at a depth of 2.7 Å (O171, which was bonded to two Hf and one Si)", "note": "In HSE06 the program warned that an end may lie above its minimum, which would make the barrier from it too low. In HSE06 the path passes a well of at least 0.52 eV, so it is more than one step, and only one of its tops was climbed. In HSE06 the path dips at least 0.19 eV under its end on that side of the top, so the barrier from that dip is higher. The two paths differ in whether Hf134–Si162 changes, so some of the functionals' spread may come from that. HSE06's end relaxed to another structure than r²SCAN's, with an atom over 0.7 Å away, so their reaction energies and the barriers from there can't be compared.", "HSE06": 0.69, "HISS": 0.74, "r²SCAN": 0.63, "r²SCAN+rVV10": 0.63, "RPBE": 0.74}, {"member": "at a depth of 7.1 Å (O206, which was bonded to two Hf and one Si)", "note": "The two paths differ in whether Hf155–Si201 changes, so some of the functionals' spread may come from that.", "HSE06": 0.68, "HISS": 0.7, "r²SCAN": 0.64, "r²SCAN+rVV10": 0.65, "RPBE": 0.79}], "agreement": {"margin": 0.05, "all methods": {"on_each_member's_sign": {"agree": 3, "disagree": 0}, "on_each_pair's_order": {"agree": 2, "disagree": 0, "too_close_to_tell": 1}}, "HISS against HSE06": {"on_each_member's_sign": {"agree": 3, "disagree": 0}, "on_each_pair's_order": {"agree": 2, "disagree": 0, "too_close_to_tell": 1}, "mean_difference": 0.0467, "mean_absolute_difference_as_percent_of_the_mean_size": 6.2, "mean_absolute_difference_in_changes_between_members_as_percent_of_their_mean_size": 25.0}, "r²SCAN against HSE06": {"on_each_member's_sign": {"agree": 3, "disagree": 0}, "on_each_pair's_order": {"agree": 2, "disagree": 0, "too_close_to_tell": 1}, "mean_difference": -0.07, "mean_absolute_difference_as_percent_of_the_mean_size": 9.3, "mean_absolute_difference_in_changes_between_members_as_percent_of_their_mean_size": 35.0}, "r²SCAN+rVV10 against HSE06": {"on_each_member's_sign": {"agree": 3, "disagree": 0}, "on_each_pair's_order": {"agree": 2, "disagree": 0, "too_close_to_tell": 1}, "mean_difference": -0.0733, "mean_absolute_difference_as_percent_of_the_mean_size": 9.8, "mean_absolute_difference_in_changes_between_members_as_percent_of_their_mean_size": 50.0}, "RPBE against HSE06": {"on_each_member's_sign": {"agree": 3, "disagree": 0}, "on_each_pair's_order": {"agree": 2, "disagree": 0, "too_close_to_tell": 1}, "mean_difference": 0.05, "mean_absolute_difference_as_percent_of_the_mean_size": 7.6, "mean_absolute_difference_in_changes_between_members_as_percent_of_their_mean_size": 60.0}}}, {"quantity": "the reverse barrier, in eV", "methods_and_checks": ["Plane-wave PAW DFT, with waves that fade out about a cutoff of 510 eV and end at 561, the one k-point (¼, ¼, ¼) and 0.01 eV of Gaussian smearing. A learned potential proposed each route, and r²SCAN and HSE06 each relaxed its ends and its elastic band, unless a member's note says otherwise. The other hybrids are single points on HSE06's path, and the other functionals on r²SCAN's. Each member has its own lowest route, so the partner atoms can differ, as well as what the series changes. A route has a start and an end. Each is this route's own local minimum, with the reactants or the products side by side, and their lowest form can lie well under it. A site alone was relaxed once from the clean stack's structure, with no search for lower forms. Against 10 measured activation energies of H₂'s reaction with dangling bonds and of the H's loss, with zero-point terms, HSE06 was 0.35 eV off on average (16% of their size). That missed our marks, but beat predicting no change between like cases. The others' mean misses were: HISS 0.36 eV (17%), r²SCAN 0.39 eV (18%). At the Si and Ge of a channel, its barriers counted from H₂ in the gas were on average 0.33 eV too low (21%), and its energies to free an H atom 0.48 eV too high (18%). Some of the measured barriers count from H₂ dissolved in the oxide, which could move that first error by 0.1 eV (6%) either way. Those are all in Si, SiGe, SiC or SiO₂, and no other material's, passivant's or step's energy was checked."], "members": [{"member": "at a depth of 0.4 Å (O110, which was bonded to one Hf and one Si)", "HSE06": 1.04, "HISS": 1.2, "r²SCAN": 0.98, "r²SCAN+rVV10": 0.97, "RPBE": 0.9}, {"member": "at a depth of 2.7 Å (O171, which was bonded to two Hf and one Si)", "note": "The two functionals' paths differ, so only the values on HSE06's are given here. In HSE06 the program warned that an end may lie above its minimum, which would make the barrier from it too low. In HSE06 the path passes a well of at least 0.52 eV, so it is more than one step, and only one of its tops was climbed. In HSE06 the path dips at least 0.19 eV under its end on that side of the top, so the barrier from that dip is higher. The two paths differ in whether Hf134–Si162 changes, so some of the functionals' spread may come from that. HSE06's end relaxed to another structure than r²SCAN's, with an atom over 0.7 Å away, so their reaction energies and the barriers from there can't be compared.", "HSE06": 1.46, "HISS": 1.67}, {"member": "at a depth of 7.1 Å (O206, which was bonded to two Hf and one Si)", "note": "The two paths differ in whether Hf155–Si201 changes, so some of the functionals' spread may come from that.", "HSE06": 1.15, "HISS": 1.39, "r²SCAN": 1.14, "r²SCAN+rVV10": 1.12, "RPBE": 0.9}], "agreement": {"margin": 0.05, "all methods": {"on_each_member's_sign": {"agree": 3, "disagree": 0}, "on_each_pair's_order": {"agree": 2, "disagree": 0, "too_close_to_tell": 1}}, "HISS against HSE06": {"on_each_member's_sign": {"agree": 3, "disagree": 0}, "on_each_pair's_order": {"agree": 3, "disagree": 0}, "mean_difference": 0.203, "mean_absolute_difference_as_percent_of_the_mean_size": 16.7, "mean_absolute_difference_in_changes_between_members_as_percent_of_their_mean_size": 19.0}, "r²SCAN against HSE06": {"on_each_member's_sign": {"agree": 2, "disagree": 0}, "on_each_pair's_order": {"agree": 1, "disagree": 0}, "mean_difference": -0.035, "mean_absolute_difference_as_percent_of_the_mean_size": 3.2, "mean_absolute_difference_in_changes_between_members_as_percent_of_their_mean_size": 45.5}, "r²SCAN+rVV10 against HSE06": {"on_each_member's_sign": {"agree": 2, "disagree": 0}, "on_each_pair's_order": {"agree": 1, "disagree": 0}, "mean_difference": -0.05, "mean_absolute_difference_as_percent_of_the_mean_size": 4.6, "mean_absolute_difference_in_changes_between_members_as_percent_of_their_mean_size": 36.4}, "RPBE against HSE06": {"on_each_member's_sign": {"agree": 2, "disagree": 0}, "on_each_pair's_order": {"agree": 0, "disagree": 0, "too_close_to_tell": 1}, "mean_difference": -0.195, "mean_absolute_difference_as_percent_of_the_mean_size": 17.8, "mean_absolute_difference_in_changes_between_members_as_percent_of_their_mean_size": 100.0}}}, {"quantity": "the reaction energy, in eV", "methods_and_checks": ["Plane-wave PAW DFT, with waves that fade out about a cutoff of 510 eV and end at 561, the one k-point (¼, ¼, ¼) and 0.01 eV of Gaussian smearing. A learned potential proposed each route, and r²SCAN and HSE06 each relaxed its ends and its elastic band, unless a member's note says otherwise. The other hybrids are single points on HSE06's path, and the other functionals on r²SCAN's. Each member has its own lowest route, so the partner atoms can differ, as well as what the series changes. A route has a start and an end. Each is this route's own local minimum, with the reactants or the products side by side, and their lowest form can lie well under it. A site alone was relaxed once from the clean stack's structure, with no search for lower forms. Against 10 measured activation energies of H₂'s reaction with dangling bonds and of the H's loss, with zero-point terms, HSE06 was 0.35 eV off on average (16% of their size). That missed our marks, but beat predicting no change between like cases. The others' mean misses were: HISS 0.36 eV (17%), r²SCAN 0.39 eV (18%). At the Si and Ge of a channel, its barriers counted from H₂ in the gas were on average 0.33 eV too low (21%), and its energies to free an H atom 0.48 eV too high (18%). Some of the measured barriers count from H₂ dissolved in the oxide, which could move that first error by 0.1 eV (6%) either way. Those are all in Si, SiGe, SiC or SiO₂, and no other material's, passivant's or step's energy was checked."], "members": [{"member": "at a depth of 0.4 Å (O110, which was bonded to one Hf and one Si)", "HSE06": -0.16, "HISS": -0.25, "r²SCAN": -0.21, "r²SCAN+rVV10": -0.22, "RPBE": -0.03}, {"member": "at a depth of 2.7 Å (O171, which was bonded to two Hf and one Si)", "note": "The two functionals' paths differ, so only the values on HSE06's are given here. In HSE06 the program warned that an end may lie above its minimum, which would make the barrier from it too low. In HSE06 the path passes a well of at least 0.52 eV, so it is more than one step, and only one of its tops was climbed. In HSE06 the path dips at least 0.19 eV under its end on that side of the top, so the barrier from that dip is higher. The two paths differ in whether Hf134–Si162 changes, so some of the functionals' spread may come from that. HSE06's end relaxed to another structure than r²SCAN's, with an atom over 0.7 Å away, so their reaction energies and the barriers from there can't be compared.", "HSE06": -0.77, "HISS": -0.93}, {"member": "at a depth of 7.1 Å (O206, which was bonded to two Hf and one Si)", "note": "The two paths differ in whether Hf155–Si201 changes, so some of the functionals' spread may come from that.", "HSE06": -0.47, "HISS": -0.69, "r²SCAN": -0.49, "r²SCAN+rVV10": -0.48, "RPBE": -0.12}], "agreement": {"margin": 0.05, "all methods": {"on_each_member's_sign": {"agree": 2, "disagree": 0, "too_close_to_tell": 1}, "on_each_pair's_order": {"agree": 3, "disagree": 0}}, "HISS against HSE06": {"on_each_member's_sign": {"agree": 3, "disagree": 0}, "on_each_pair's_order": {"agree": 3, "disagree": 0}, "mean_difference": -0.157, "mean_absolute_difference_as_percent_of_the_mean_size": 33.6, "mean_absolute_difference_in_changes_between_members_as_percent_of_their_mean_size": 21.3}, "r²SCAN against HSE06": {"on_each_member's_sign": {"agree": 2, "disagree": 0}, "on_each_pair's_order": {"agree": 1, "disagree": 0}, "mean_difference": -0.035, "mean_absolute_difference_as_percent_of_the_mean_size": 11.1, "mean_absolute_difference_in_changes_between_members_as_percent_of_their_mean_size": 9.7}, "r²SCAN+rVV10 against HSE06": {"on_each_member's_sign": {"agree": 2, "disagree": 0}, "on_each_pair's_order": {"agree": 1, "disagree": 0}, "mean_difference": -0.035, "mean_absolute_difference_as_percent_of_the_mean_size": 11.1, "mean_absolute_difference_in_changes_between_members_as_percent_of_their_mean_size": 16.1}, "RPBE against HSE06": {"on_each_member's_sign": {"agree": 1, "disagree": 0, "too_close_to_tell": 1}, "on_each_pair's_order": {"agree": 1, "disagree": 0}, "mean_difference": 0.24, "mean_absolute_difference_as_percent_of_the_mean_size": 76.2, "mean_absolute_difference_in_changes_between_members_as_percent_of_their_mean_size": 71.0}}}, {"quantity": "the top's height over the separated reactants, with the site neutral, any molecule in the gas and any carrier at the band edge of Si, in eV", "methods_and_checks": ["Plane-wave PAW DFT, with waves that fade out about a cutoff of 510 eV and end at 561, the one k-point (¼, ¼, ¼) and 0.01 eV of Gaussian smearing. A learned potential proposed each route, and r²SCAN and HSE06 each relaxed its ends and its elastic band, unless a member's note says otherwise. The other hybrids are single points on HSE06's path, and the other functionals on r²SCAN's. Each member has its own lowest route, so the partner atoms can differ, as well as what the series changes. A route has a start and an end. Each is this route's own local minimum, with the reactants or the products side by side, and their lowest form can lie well under it. A site alone was relaxed once from the clean stack's structure, with no search for lower forms. Against 10 measured activation energies of H₂'s reaction with dangling bonds and of the H's loss, with zero-point terms, HSE06 was 0.35 eV off on average (16% of their size). That missed our marks, but beat predicting no change between like cases. The others' mean misses were: HISS 0.36 eV (17%), r²SCAN 0.39 eV (18%). At the Si and Ge of a channel, its barriers counted from H₂ in the gas were on average 0.33 eV too low (21%), and its energies to free an H atom 0.48 eV too high (18%). Some of the measured barriers count from H₂ dissolved in the oxide, which could move that first error by 0.1 eV (6%) either way. Those are all in Si, SiGe, SiC or SiO₂, and no other material's, passivant's or step's energy was checked."], "members": [{"member": "at a depth of 0.4 Å (O110, which was bonded to one Hf and one Si)", "HSE06": 1.39, "HISS": 1.42, "r²SCAN": 1.25, "r²SCAN+rVV10": 1.12, "RPBE": 1.69}, {"member": "at a depth of 2.7 Å (O171, which was bonded to two Hf and one Si)", "note": "In HSE06 the program warned that an end may lie above its minimum, which would make the barrier from it too low. In HSE06 the path passes a well of at least 0.52 eV, so it is more than one step, and only one of its tops was climbed. In HSE06 the path dips at least 0.19 eV under its end on that side of the top, so the barrier from that dip is higher. The two paths differ in whether Hf134–Si162 changes, so some of the functionals' spread may come from that. HSE06's end relaxed to another structure than r²SCAN's, with an atom over 0.7 Å away, so their reaction energies and the barriers from there can't be compared.", "HSE06": 0.88, "HISS": 0.89, "r²SCAN": 0.76, "r²SCAN+rVV10": 0.67, "RPBE": 1.23}, {"member": "at a depth of 7.1 Å (O206, which was bonded to two Hf and one Si)", "note": "The two paths differ in whether Hf155–Si201 changes, so some of the functionals' spread may come from that.", "HSE06": 0.52, "HISS": 0.5, "r²SCAN": 0.41, "r²SCAN+rVV10": 0.31, "RPBE": 0.83}], "agreement": {"margin": 0.05, "all methods": {"on_each_member's_sign": {"agree": 3, "disagree": 0}, "on_each_pair's_order": {"agree": 3, "disagree": 0}}, "HISS against HSE06": {"on_each_member's_sign": {"agree": 3, "disagree": 0}, "on_each_pair's_order": {"agree": 3, "disagree": 0}, "mean_difference": 0.00667, "mean_absolute_difference_as_percent_of_the_mean_size": 2.2, "mean_absolute_difference_in_changes_between_members_as_percent_of_their_mean_size": 5.7}, "r²SCAN against HSE06": {"on_each_member's_sign": {"agree": 3, "disagree": 0}, "on_each_pair's_order": {"agree": 3, "disagree": 0}, "mean_difference": -0.123, "mean_absolute_difference_as_percent_of_the_mean_size": 13.3, "mean_absolute_difference_in_changes_between_members_as_percent_of_their_mean_size": 3.4}, "r²SCAN+rVV10 against HSE06": {"on_each_member's_sign": {"agree": 3, "disagree": 0}, "on_each_pair's_order": {"agree": 3, "disagree": 0}, "mean_difference": -0.23, "mean_absolute_difference_as_percent_of_the_mean_size": 24.7, "mean_absolute_difference_in_changes_between_members_as_percent_of_their_mean_size": 6.9}, "RPBE against HSE06": {"on_each_member's_sign": {"agree": 3, "disagree": 0}, "on_each_pair's_order": {"agree": 3, "disagree": 0}, "mean_difference": 0.32, "mean_absolute_difference_as_percent_of_the_mean_size": 34.4, "mean_absolute_difference_in_changes_between_members_as_percent_of_their_mean_size": 5.7}}}]}